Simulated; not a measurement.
{"formula": "NbCoB", "space_group": "Pnma", "property": "a calculation that gave no result", "of": {"calculation": "the spins' linear response", "settings": {"transition": "Curie", "functional": "r2SCAN"}}, "method": {"name": "the spins' linear response, for the crystal as relaxed in r²SCAN", "program": "dft"}, "notes": ["The remaining notes are on the crystal's structure and ground state.", "r²SCAN puts the magnetic metals Cr, Fe and Co too low in energy beside many of their compounds, so one that has been made can seem unstable, most of all where that element is among its competing phases."], "caution": "The crystal's structure or ground state is in some doubt; see the notes after the results.", "structure": {"cell": {"a": 5.809, "b": 3.331, "c": 6.728}, "sites": [["Nb", "4c", 0.023, 0.25, 0.1821], ["Co", "4c", 0.1428, 0.25, 0.5602], ["B", "4c", 0.2752, 0.25, 0.8819]], "relaxed_in": "r²SCAN", "starting_structure": "a calculated one from the Open Quantum Materials Database"}, "ground_state": {"method": "r²SCAN", "program": "dft", "energy_above_hull_meV_per_atom": 47, "magnetic_order": "ferromagnetic", "kind_of_order_is_decided_in_this_method": false}, "notes_on_the_results": {"notes": ["The calculation in r²SCAN gave no ordering temperature. In this calculation the moments die, so there is nothing to couple.", "The remaining notes are on the crystal's structure and ground state.", "Another structure of this formula, one built by analogy with a form of NbFeB, in space group P-62m, lies 38 meV per atom below the crystal.", "The magnetic order is undecided, since the lowest states are too close to rank with confidence. DFT often gives a metal weak moments that the real one lacks, so this one's may not be real."]}, "run_times": {"this_calculation": ["r²SCAN single point (12 atoms, 108 k-points, spin-polarised, light settings): 19 s on 4 vCPUs (Intel Xeon)."]}}